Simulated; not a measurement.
{"formula": "Sr2Co3O8", "space_group": "P-1", "property": "magnetic ordering temperature, exchange couplings and magnons", "method": {"name": "r²SCAN+U (U = 2.3 eV on Co) fit to collinear orders' energies, with a classical Monte Carlo", "program": "The DFT code and UppASD 6.0.2", "known_error": "On oxides and fluorides with a U it was mostly too low, and came within a quarter of the measured ordering temperature for 7 of 9 in our first test but only 1 of 11 in a second, where it gave 0.1 to 2 times the measured one, and it was far too high for a ferromagnetic iodide."}, "notes": ["These values belong to the calculated collinear order, which may well not be the real one, and another order would have others.", "The couplings are from the energies of collinear orders, with the relaxed crystal held. 27 runs were made, in cells of up to 26 atoms. The k-meshes have 32 to 64 points.", "The Curie–Weiss temperature is much rougher than an ordering temperature, and can have the wrong sign where couplings compete.", "A coupling's neighbours are the number of such pairs that an atom of its first site has, on average.", "With the same couplings, quantum spins S would have mean-field and Curie–Weiss temperatures (S + 1)/S times as large as these classical ones.", "With a U the couplings and magnons may still be too strong. Classical spins order too low, which can hide that in the temperature.", "An element's sites are numbered as they come in the structure.", "The remaining notes are on the crystal's structure and ground state.", "In our tests on oxides, the gap in r²SCAN with a U missed measured ones by 0.5 eV on average, and was about as often too wide as too narrow.", "r²SCAN+U can choose the wrong magnetic order, or give one to a crystal that really has none.", "With a U, an order of the d orbitals can distort a crystal far more than it really does."], "caution": "Some of these results are doubtful; see the notes after them.", "values": {"curie_temperature_K": null, "mean_field_temperature_K": null, "curie_weiss_temperature_K": -18, "model_keeps_the_order": null, "magnon_bandwidth_meV": null, "mean_spins_with_what_they_induce_μB": {"Co1": 1.0, "Co2": 1.0}, "chief_couplings": [{"pair": "Co2–Co2", "distance_Å": 2.85, "neighbours": 1, "spins": "opposed", "J_meV": -6.11}, {"pair": "Co2–Co2", "distance_Å": 2.94, "neighbours": 1, "spins": "opposed", "J_meV": -0.61}, {"pair": "Co2–Co2", "distance_Å": 5.73, "neighbours": 1, "spins": "opposed", "J_meV": -0.48}, {"pair": "Co1–Co2", "distance_Å": 2.87, "neighbours": 2, "spins": "half opposed", "J_meV": 0.67}, {"pair": "Co1–Co2", "distance_Å": 2.92, "neighbours": 2, "spins": "half opposed", "J_meV": -0.82}, {"pair": "Co1–Co1", "distance_Å": 4.98, "neighbours": 2, "spins": "parallel", "J_meV": 0.53}]}, "structure": {"cell": {"a": 4.981, "b": 5.789, "c": 6.341, "alpha": 115.2, "beta": 106.97, "gamma": 90.52}, "sites": [["Sr", "2i", 0.1788, 0.7202, 0.4477], ["Co", "1a", 0, 0, 0], ["Co", "2i", 0.4961, 0.2542, 1], ["O", "2i", 0.1101, 0.6929, 0.8268], ["O", "2i", 0.1257, 0.1282, 0.8154], ["O", "2i", 0.3981, 0.0813, 0.1831], ["O", "2i", 0.4771, 0.5818, 0.1985]], "relaxed_in": "r²SCAN+U (U = 2.3 eV on Co)", "starting_structure": "a guess, made by putting other elements into another crystal's structure, and relaxing or resizing it with learned potentials"}, "ground_state": {"method": "r²SCAN+U", "program": "dft", "energy_above_hull_meV_per_atom": 70, "magnetic_order": "ferrimagnetic", "kind_of_order_is_decided_in_this_method": false}, "notes_on_the_results": {"notes": ["They are fitted to E = −Σ J e·e over pairs of unit vectors, so a positive J favours parallel spins. There are 16 couplings, out to 5.8 Å, which take in those of longer bonds. Of the couplings, 10 are too small to tell from none, and taken as none. The fit has no separate term for one bond within that reach, at 5.75 Å, so its coupling is either missing or taken in by others. The fit misses the energies by 0.23 meV per spin, where those energies span 5.9 meV per spin. With only 8 of the couplings it misses by 0.28, so the others may be standing in for something else, and the results are rough.", "All of one atom's couplings add up to: Co1 +1.06, Co2 +7.20 meV. In such a sum each counts as positive where it favours this order. In the model, parallel spins lie 4.9 meV per spin above this order, with the structure held.", "Cooled in UppASD, the model ends in a spiral or canted state, 0.38 meV per spin below this order. That gain is 12.8% of the cooled state's energy. In that state the Co1–Co2 pairs at 2.87 Å that are opposed in this order have a mean cosine of +0.68, and the Co1–Co2 pairs at 2.92 Å that are parallel in this order have a mean cosine of −0.73. The gain is under twice what the fit misses its own energies by, so it doesn't show which state is really lower.", "In a classical Monte Carlo (UppASD) the cooled state orders at 2.8 K, against 28 K in mean field. Since that state isn't the collinear order that was calculated, neither of its temperatures is given as a value. In one direction its order has next to no stiffness, since its layers or chains are hardly coupled or since couplings cancel, and a lone layer or chain of such spins never quite orders. So the Monte Carlo's figure is only an estimate: the temperature at which the order spreads across the finite sample that was simulated, or across one of its layers. Whether and where the real crystal orders would depend on its anisotropy and on quantum fluctuations, which are left out. In a ferrimagnet the Curie–Weiss temperature describes only the susceptibility far above the transition, and says little about the transition itself.", "The remaining notes are on the crystal's structure and ground state.", "The crystal's relaxation began in space group C2/m with 13 atoms in the primitive cell, and didn't keep that symmetry.", "Learned potentials relaxed some other structures of this formula and put them higher, and DFT didn't calculate them, so one may still be lower.", "The magnetic order is undecided, since the lowest states are too close to rank with confidence.", "The gap depends on the order: in r²SCAN+U and on the same k-points, another state, with opposed spins and no net moment, has a gap that is 0.11 eV wider."]}, "run_times": {"this_property": ["r²SCAN+U single point, 3 runs (13 atoms, 64 k-points, spin-polarised): 23 to 39 s each on 4 vCPUs (AMD EPYC), summing to 85 s.", "r²SCAN+U single point, 24 runs (26 atoms, spin-polarised): from 12 s (36 k-points) to 24 s (32 k-points) on 16 vCPUs (AMD EPYC), summing to 6.4 min.", "UppASD, classical Heisenberg Monte Carlo temperature scan with the model's ground state (3 spins and 8 couplings per cell, supercells of some thousands of spins): 60 s on 16 vCPUs (Intel Xeon).", "Together these used 2.1 vCPU-hours."]}}